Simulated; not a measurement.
{"material": "monolayer GaTe on Ag(100)", "family": "contacts to monolayer semiconductors", "design": {"channel": "GaTe", "contact": "Ag", "face": "(100)"}, "system": "monolayer GaTe on Ag(100)", "channel": "GaTe", "contact": "Ag", "contact_structure": "fcc", "contact_face": "(100)", "method": "One unstrained sheet on a slab of the contact, relaxed in r²SCAN+rVV10 by our DFT code, with 0.1 eV of Gaussian smearing, from a structure that the learned potential PET-MAD had chosen and relaxed. The Fermi level and the electrostatic potential are from r²SCAN+rVV10 single points in our DFT code. The work of separation is from r²SCAN+rVV10 single points on the whole and its two parts, in our DFT code. The free sheet's HSE06 band edges, from our DFT code, with corrections for spin–orbit coupling and the k-mesh from r²SCAN+rVV10 in VASP 6.6.1 (our patched build), are placed by the electrostatic potential at the sheet's innermost atoms. The values are the cells' weighted mean. The sheet can shift the work function even of this contact's underside, so that is taken from a single point on each bare slab, with the contact's atoms left in place, in r²SCAN+rVV10 in our DFT code. The change in the vacuum level is counted from that bare underside too, so it includes any change that the sheet makes by moving the contact's top atoms.", "check_against_measurements": {"summary": "Against published spectra of 18 monolayers on clean conductors (such as those of Bruix et al.), hole barriers were 0.20 eV off (root mean square, and 0.64 at worst), and the change from one channel to another 0.13 eV off, while three monolayer transistors' electron barriers (Xing et al. and Liu et al.) were 0.16 to 0.63 eV under the calculated ones. The change from one contact to another is much less sure: in those spectra it was 0.23 eV off, no better than predicting no change (0.20), and in devices, mostly of thicker flakes that were calculated as one sheet, it was 0.34 eV off against 0.42, a gain that rests on one laboratory's series, with only 5 of 14 large calculated changes measured at half their size or more. One more measured contact gave no result, as its relaxation didn't settle. A later comparison, with one spectrum each of MoSSe, WSSe, PtTe₂, phosphorene, arsenene and PbI₂ (such as that of Sakano et al.), was worse: their hole barriers were 0.38 eV off (0.73 for phosphorene), and a change of channel 0.41 eV, against 0.73 for predicting none. Beyond those, only the dichalcogenides of Mo and W, PtSe₂, InSe and GaSe were compared. The other properties, the metallic compounds and most of the other contacts weren't.", "properties": {"electron barrier": {"bar": "missed, with an error of 0.23 eV in a change of contact in spectra, against 0.20 for predicting no change, though it met the bar in devices and, over all the spectra, for a change of channel", "least_change_taken_as_resolved": "0.45 eV"}, "hole barrier": {"bar": "missed, with an error of 0.23 eV in a change of contact in spectra, against 0.20 for predicting no change, though it met the bar in devices and, over all the spectra, for a change of channel", "least_change_taken_as_resolved": "0.45 eV"}}, "failed": {"a barrier's change between two contacts, against spectra": "an error in a change of 0.23 eV, against a bar of 0.40 and 0.20 for predicting no change, though it beat that against devices"}}, "limits": "This is an ideal, clean and static contact to an undoped sheet, unlike a metal that is evaporated straight onto one. The free sheet's edges are moved rigidly, which leaves out the contact's screening of the gap and the mixing of their states. Barriers read from transistors can be far lower. Only pure Fe, Co and Ni have spin, and no charge density wave is looked for, though a contact's free top layer can relax into one. A thin slab's work function and the change in its vacuum level swing with its thickness, and the sheet can settle differently on each slab. Here the two slabs' changes are 0.07 eV apart (1.7% of the work function).", "caution": "Some of these results are doubtful; see the notes after them.", "definitions": "The electron barrier is the sheet's conduction edge less the Fermi level, and the hole barrier the Fermi level less its valence edge. The spacing is between the two facing planes of atoms. The work of separation parts the two without letting either relax.", "free_sheet": {"structure": "GaSe type", "lattice_A": [4.064, 4.064], "ionisation_energy_eV": 5.626, "electron_affinity_eV": 3.504}, "values": {"electron_barrier_eV": 0.465, "hole_barrier_eV": 1.658, "work_function_of_slab_underside_eV": 4.273, "vacuum_level_change_on_adding_sheet_eV": -0.266, "rigid_work_of_separation_J_per_m2": 0.594, "spacing_between_outer_planes_A": 2.727}, "cells": [{"contact_thickness": "5 planes", "contact_strains": [0.036, -0.0031], "area_A2": 42.91, "weight": 0.5, "values": {"electron_barrier_eV": 0.463, "hole_barrier_eV": 1.66, "work_function_of_slab_underside_eV": 4.232, "vacuum_level_change_on_adding_sheet_eV": -0.229, "rigid_work_of_separation_J_per_m2": 0.566, "spacing_between_outer_planes_A": 2.757}, "largest_force_eV_per_A": 0.018, "structure_from_learned_potential": {"cell_A": [[4.064, 0.0, 0.0], [-2.032, 10.558, 0.0], [0.0, 0.0, 29.804]], "symbols": ["Ga", "Ga", "Te", "Te", "Ga", "Ga", "Te", "Te", "Ga", "Ga", "Te", "Te", "Ag", "Ag", "Ag", "Ag", "Ag", "Ag", "Ag", "Ag", "Ag", "Ag", "Ag", "Ag", "Ag", "Ag", "Ag", "Ag", "Ag", "Ag", "Ag", "Ag", "Ag", "Ag", "Ag", "Ag", "Ag"], "positions_A": [[1.009, 9.812, 21.546], [0.999, 9.798, 19.112], [0.996, 12.162, 22.796], [0.997, 12.136, 17.783], [3.027, 13.33, 21.522], [3.031, 13.322, 19.082], [3.034, 15.672, 22.796], [3.041, 15.671, 17.77], [1.002, 16.847, 21.532], [1.02, 16.835, 19.095], [1.008, 19.192, 22.804], [1.019, 19.188, 17.8], [2.031, 2.114, 15.053], [0.008, 0.004, 15.061], [2.026, 6.338, 15.055], [-0.005, 4.219, 15.058], [0.007, 8.445, 15.055], [0.0, 2.112, 13.066], [2.032, 0.0, 13.066], [0.0, 6.335, 13.066], [2.032, 4.223, 13.066], [2.032, 8.446, 13.066], [2.032, 2.112, 11.023], [0.0, 0.0, 11.023], [2.032, 6.335, 11.023], [0.0, 4.223, 11.023], [0.0, 8.446, 11.023], [0.0, 2.112, 8.98], [2.032, 0.0, 8.98], [0.0, 6.335, 8.98], [2.032, 4.223, 8.98], [2.032, 8.446, 8.98], [2.032, 2.112, 7.0], [0.0, 0.0, 7.0], [2.032, 6.335, 7.0], [0.0, 4.223, 7.0], [0.0, 8.446, 7.0]]}, "structure_after_dft": {"cell_A": [[4.064, 0.0, 0.0], [-2.032, 10.558, 0.0], [0.0, 0.0, 29.804]], "symbols": ["Ga", "Ga", "Te", "Te", "Ga", "Ga", "Te", "Te", "Ga", "Ga", "Te", "Te", "Ag", "Ag", "Ag", "Ag", "Ag", "Ag", "Ag", "Ag", "Ag", "Ag", "Ag", "Ag", "Ag", "Ag", "Ag", "Ag", "Ag", "Ag", "Ag", "Ag", "Ag", "Ag", "Ag", "Ag", "Ag"], "positions_A": [[1.018, 9.799, 21.503], [1.003, 9.811, 19.07], [0.998, 12.143, 22.764], [0.999, 12.155, 17.77], [3.026, 13.319, 21.506], [3.036, 13.332, 19.07], [3.031, 15.663, 22.765], [3.034, 15.671, 17.752], [0.998, 16.833, 21.5], [1.016, 16.839, 19.064], [1.015, 19.181, 22.759], [1.021, 19.191, 17.776], [2.028, 2.113, 15.008], [0.005, 0.002, 15.004], [2.03, 6.334, 15.007], [-0.01, 4.225, 15.013], [0.005, 8.442, 15.013], [0.0, 2.112, 13.037], [2.032, 0.0, 13.037], [0.0, 6.335, 13.037], [2.032, 4.223, 13.037], [2.032, 8.446, 13.037], [2.032, 2.112, 11.031], [0.0, 0.0, 11.031], [2.032, 6.335, 11.031], [0.0, 4.223, 11.031], [0.0, 8.446, 11.031], [0.0, 2.112, 9.032], [2.032, 0.0, 9.032], [0.0, 6.335, 9.032], [2.032, 4.223, 9.032], [2.032, 8.446, 9.032], [2.032, 2.112, 7.071], [0.0, 0.0, 7.071], [2.032, 6.335, 7.071], [0.0, 4.223, 7.071], [0.0, 8.446, 7.071]]}}, {"contact_thickness": "6 planes", "contact_strains": [0.036, -0.0031], "area_A2": 42.91, "weight": 0.5, "values": {"electron_barrier_eV": 0.467, "hole_barrier_eV": 1.656, "work_function_of_slab_underside_eV": 4.313, "vacuum_level_change_on_adding_sheet_eV": -0.304, "rigid_work_of_separation_J_per_m2": 0.622, "spacing_between_outer_planes_A": 2.697}, "largest_force_eV_per_A": 0.021, "structure_from_learned_potential": {"cell_A": [[4.064, 0.0, 0.0], [-2.032, 10.558, 0.0], [0.0, 0.0, 31.822]], "symbols": ["Ga", "Ga", "Te", "Te", "Ga", "Ga", "Te", "Te", "Ga", "Ga", "Te", "Te", "Ag", "Ag", "Ag", "Ag", "Ag", "Ag", "Ag", "Ag", "Ag", "Ag", "Ag", "Ag", "Ag", "Ag", "Ag", "Ag", "Ag", "Ag", "Ag", "Ag", "Ag", "Ag", "Ag", "Ag", "Ag", "Ag", "Ag", "Ag", "Ag", "Ag"], "positions_A": [[0.979, 0.022, 23.55], [0.999, 0.011, 21.112], [0.984, 2.367, 24.822], [0.999, 2.364, 19.816], [3.017, 3.545, 23.564], [3.01, 3.531, 21.13], [3.003, 5.894, 24.817], [3.008, 5.872, 19.808], [0.97, 7.064, 23.546], [0.98, 7.056, 21.108], [0.979, 9.407, 24.817], [0.989, 9.401, 19.79], [2.04, 2.112, 17.078], [-0.004, 0.005, 17.073], [2.031, 6.338, 17.075], [0.008, 4.228, 17.078], [-0.005, 8.442, 17.078], [0.0, 2.112, 15.085], [2.032, 0.0, 15.085], [0.0, 6.335, 15.085], [2.032, 4.223, 15.085], [2.032, 8.446, 15.085], [2.032, 2.112, 13.049], [0.0, 0.0, 13.049], [2.032, 6.335, 13.049], [0.0, 4.223, 13.049], [0.0, 8.446, 13.049], [0.0, 2.112, 11.021], [2.032, 0.0, 11.021], [0.0, 6.335, 11.021], [2.032, 4.223, 11.021], [2.032, 8.446, 11.021], [2.032, 2.112, 8.982], [0.0, 0.0, 8.982], [2.032, 6.335, 8.982], [0.0, 4.223, 8.982], [0.0, 8.446, 8.982], [0.0, 2.112, 7.0], [2.032, 0.0, 7.0], [0.0, 6.335, 7.0], [2.032, 4.223, 7.0], [2.032, 8.446, 7.0]]}, "structure_after_dft": {"cell_A": [[4.064, 0.0, 0.0], [-2.032, 10.558, 0.0], [0.0, 0.0, 31.822]], "symbols": ["Ga", "Ga", "Te", "Te", "Ga", "Ga", "Te", "Te", "Ga", "Ga", "Te", "Te", "Ag", "Ag", "Ag", "Ag", "Ag", "Ag", "Ag", "Ag", "Ag", "Ag", "Ag", "Ag", "Ag", "Ag", "Ag", "Ag", "Ag", "Ag", "Ag", "Ag", "Ag", "Ag", "Ag", "Ag", "Ag", "Ag", "Ag", "Ag", "Ag", "Ag"], "positions_A": [[0.986, 0.013, 23.479], [0.993, 0.02, 21.036], [0.991, 2.357, 24.747], [0.991, 2.374, 19.744], [3.026, 3.535, 23.491], [3.003, 3.544, 21.053], [3.013, 5.882, 24.748], [3.011, 5.887, 19.745], [0.978, 7.057, 23.485], [0.985, 7.07, 21.044], [0.987, 9.402, 24.746], [0.98, 9.409, 19.716], [2.045, 2.108, 17.037], [-0.001, 0.002, 17.038], [2.02, 6.334, 17.035], [0.006, 4.226, 17.041], [-0.015, 8.442, 17.039], [0.0, 2.112, 15.064], [2.032, 0.0, 15.064], [0.0, 6.335, 15.064], [2.032, 4.223, 15.064], [2.032, 8.446, 15.064], [2.032, 2.112, 13.058], [0.0, 0.0, 13.058], [2.032, 6.335, 13.058], [0.0, 4.223, 13.058], [0.0, 8.446, 13.058], [0.0, 2.112, 11.057], [2.032, 0.0, 11.057], [0.0, 6.335, 11.057], [2.032, 4.223, 11.057], [2.032, 8.446, 11.057], [2.032, 2.112, 9.054], [0.0, 0.0, 9.054], [2.032, 6.335, 9.054], [0.0, 4.223, 9.054], [0.0, 8.446, 9.054], [0.0, 2.112, 7.096], [2.032, 0.0, 7.096], [0.0, 6.335, 7.096], [2.032, 4.223, 7.096], [2.032, 8.446, 7.096]]}}], "notes_on_the_results": {"notes": ["some of the sheet's atoms lie about a bond's length from the contact's, so mixed states may lie in its gap"]}, "run_times": ["starting structure from the learned potential PET-MAD, 2 runs (37 to 42 atoms): 37 to 38 s each on 16 vCPUs (AMD EPYC).", "r²SCAN+rVV10 relaxation in our DFT code, 2 runs (37 to 42 atoms): 191 to 399 s each on 16 vCPUs (AMD EPYC, Intel Xeon).", "r²SCAN+rVV10 single point in our DFT code, 2 runs (37 to 42 atoms): 89 to 172 s each on 16 vCPUs (AMD EPYC).", "r²SCAN+rVV10 single points on the whole and its two parts in our DFT code, 2 runs (37 to 42 atoms): 80 to 321 s each on 16 vCPUs (AMD EPYC, Intel Xeon).", "single point in r²SCAN+rVV10, in our DFT code, 2 runs (25 to 30 atoms): 56 s each on 8 vCPUs (AMD EPYC, Intel Xeon)."]}